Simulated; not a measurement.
{"formula": "Ag2In2TeSe3", "space_group": "C2", "property": "point defect", "of": {"defect": "Se vacancy", "site": ["Se", "2b", 0, 0.7603, 0.5]}, "method": {"name": "HSE06 supercell at one k-point, with the atoms held where r²SCAN+rVV10 left them after a search in PBEsol, and corrected for its size", "program": "VASP 6.6.1, with our DFT code for the band gap and the permittivities, and pydefect 0.10.1 for the correction", "known_error": "Seven anion vacancies' levels were 0.5 eV from measured ones on average."}, "notes": ["Charges from +2 to −2 were calculated, in a supercell of 48 atoms whose images lie 11.5 Å apart. There, at one mean-value k-point, away from Γ, VASP relaxed 14 defect structures with PBEsol, and then, with r²SCAN+rVV10, the best at each charge that the defect held. A relaxation stops, often at its first step in the second functional, once it is predicted to gain under 4 meV more in the first or 8 meV in the second, and that gain is counted. One that runs out of steps may have up to 50 meV left. The size correction (after Kumagai and Oba) uses a static permittivity of 10.2 to 10.9 by axis, from our DFT code's perturbation theory with r²SCAN. That functional gives this crystal a direct gap of only 0.44 eV, so the permittivity is a rough one, from a coarse k-mesh that avoids the points of high symmetry. Of two sites it is on the one that is lowest at a charge of +2, by 0.07 eV in PBEsol. Its other charges were started only there, and on another site its levels may differ.", "Only the nearest neighbours are listed, so longer bonds may be left out.", "The remaining notes are on the crystal's structure and ground state.", "r²SCAN+rVV10 puts Cu's and Ag's filled d levels too high, so such a compound's gap is typically 0.6 to 1.1 eV too narrow, and can close."], "caution": "Some of these results are doubtful; see the notes after them.", "structure": {"cell": {"a": 13.485, "b": 6.165, "c": 6.248, "beta": 116.81}, "sites": [["Ag", "4c", 0.1331, 0, 0.8679], ["In", "4c", 0.1272, 0.5196, 0.3848], ["Te", "2a", 0, 0.2526, 0], ["Se", "2b", 0, 0.7603, 0.5], ["Se", "4c", 0.2507, 0.2659, 0.7412]], "relaxed_in": "r²SCAN+rVV10", "starting_structure": "a calculated one from the Open Quantum Materials Database"}, "values": {"host_band_gap_eV": 0.93, "stable_charges": [2, 0], "further_charges_may_be_stable": true, "transition_levels": [{"charges": "+2/0", "above_valence_band_eV": 0.3, "below_conduction_band_eV": 0.63}]}, "ground_state": {"method": "r²SCAN+rVV10", "program": "our DFT code", "energy_above_hull_meV_per_atom": 8, "magnetic_order": "none"}, "notes_on_the_results": {"notes": ["VASP then ran HSE06 on five of the defect's structures and on the perfect cell, with the atoms held. Those are the states that were stable in r²SCAN or might become so, and the hybrid hasn't tested any other charge. The valence-band top is the perfect cell's highest level, moved by r²SCAN's step from its k-point to the true top, and the gap of 0.9 eV is HSE06's by our DFT code. These values leave out spin–orbit coupling, which narrows the ground state's gap by 0.08 eV.", "As the Fermi level rises through the gap, the defect's charge goes from +2 to 0. (+2/0) lies 0.30 eV above the valence-band top and 0.63 eV below the conduction-band bottom. It takes more than one electron at once, and there the charge +1 lies at most 0.30 eV higher (which is what a free hole adds to the charge of 0), so the size of any negative U isn't known. No negative state was found to be stable in the gap (though the crossing (0/−1) lies only 0.08 eV inside the conduction band).", "Counting from the valence-band top, the study from r²SCAN+rVV10's energies, in the same gap, has (+2/0) at 0.06 eV.", "At a charge of +2, one In atom nearby moves 1.0 Å away from the site, and then has 2 Se at 2.53 to 2.57 Å, 1 Te at 2.73 Å and 1 Ag at 3.08 Å, while one other In atom moves 1.0 Å away from the site. At a charge of 0, its 2 nearest In (at first 2.60 Å away) move about 0.55 Å inwards, and its 2 nearest Ag (at first 2.64 Å away) move about 0.9 Å inwards.", "That near the valence-band top, and at so high a charge, (+2/0) may not lie in the gap at all, given the error of the correction for the cell's size."]}, "run_times": {"this_property": ["Our DFT code, r²SCAN single point, 2 runs (8 atoms): 10 s (36 k-points) and 22 s (180 k-points) on 4 vCPUs (AMD EPYC).", "Our DFT code, r²SCAN single point with band energies (8 atoms, 96 k-points, bands at 180 k-points): 14 s on 16 vCPUs (AMD EPYC).", "Our DFT code, r²SCAN single point with band energies, 3 runs (8 atoms, 96 k-points): from 13 s (bands at 6 k-points) to 16 s (bands at 15 k-points) on 4 vCPUs (AMD EPYC), summing to 43 s.", "Our DFT code, HSE06 single point with band energies (8 atoms, 75 k-points, bands at 1 k-point): 2.5 min on 16 vCPUs (AMD EPYC).", "Our DFT code, HSE06 single point (8 atoms, 75 k-points): 1.9 min on 16 vCPUs (AMD EPYC).", "Our DFT code, r²SCAN single point with band energies (8 atoms, 75 k-points, bands at 4 k-points): 13 s on 4 vCPUs (AMD EPYC).", "Our DFT code, r²SCAN DFPT permittivity and Born charges with their ground state (8 atoms, 32 k-points): 1.9 min on 16 vCPUs (AMD EPYC).", "Our DFT code, r²SCAN DFPT Γ-point phonons with their ground state (8 atoms, 32 k-points): 12 min on 16 vCPUs (AMD EPYC).", "pydefect, finite-size charge corrections, 20 runs: 2 to 3 s each on 4 vCPUs (AMD EPYC), summing to 42 s.", "Its runs, timed or not, include those on the perfect crystal, and the semilocal search for the defect's structures."]}}